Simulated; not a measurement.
{"formula": "Hf3CoRu2", "space_group": "P4/mmm", "property": "magnetic ground state among collinear orders", "method": {"name": "r²SCAN", "program": "dft", "known_error": "On metals of V to Ni other than oxides and halides in our tests, it told rightly whether a magnet has a net moment or is an antiferromagnet in 82 of 96, made strong magnets' net moments 14% too large on average, and gave moments to 13 of 22 that have no magnetic order. Its competing phases and elements may have used any of our builds. Put on one zero, their energies agreed within 0.13 meV per atom in nine of ten, but about one magnetic run in fifty ended in another state."}, "notes": ["The moments are spins alone, and a site's is that within a sphere whose radius is about 0.4 of its atom's shortest bond.", "A label such as Hf2 counts that element's sites, in the structure's order.", "The values with spin–orbit coupling rest on a further run, with no atom moved and the spins started along c. All the others leave it out.", "The polarisation is averaged over about 0.1 eV.", "Moments that are too large can reverse the polarisation's sign, as they do in iron.", "r²SCAN puts the magnetic metals Cr, Fe and Co too low in energy beside many of their compounds, so one that has been made can seem unstable, most of all where that element is among its competing phases.", "In our tests r²SCAN made most magnetic metals' net moments too large, a few by over half. A weak moment can be several times too large, and even a large one may not be real."], "caution": "Some of these results are doubtful; see the notes after them.", "values": {"magnetic_order": "ferromagnetic", "kind_of_order_is_decided_in_this_method": true, "net_moment_μB_per_formula_unit": 1.14, "magnetisation_T": 0.13, "site_moments_μB": {"Hf2": -0.07, "Co": 1.48, "Ru": 0.06}, "spin_polarisation_at_fermi_level_percent": 54, "with_spin_orbit": {"sizes_of_spin_moments_μB": {"Co": 1.49}, "net_spin_moment_μB_per_formula_unit": 1.15}, "without_it_on_the_same_k_points": {"sizes_of_spin_moments_μB": {"Co": 1.5}, "net_spin_moment_μB_per_formula_unit": 1.16}, "list_of_orders": [{"order": "parallel spins", "energy_meV_per_magnetic_atom": 0}, {"order": "spins opposed in none of the Co–Co pairs at 3.20 Å, none at 4.53 Å and half at 9.68 Å", "energy_meV_per_magnetic_atom": 15.9}, {"order": "spins opposed in none of the Co–Co pairs at 3.20 Å, none at 4.53 Å and all at 9.68 Å", "energy_meV_per_magnetic_atom": 33}, {"order": "spins opposed in half of the Co–Co pairs at 3.20 Å, half at 4.53 Å and none at 9.68 Å", "energy_meV_per_magnetic_atom": 50}, {"order": "spins opposed in all of the Co–Co pairs at 3.20 Å, none at 4.53 Å and none at 9.68 Å", "energy_meV_per_magnetic_atom": 111}]}, "structure": {"cell": {"a": 3.207, "c": 9.673}, "sites": [["Hf", "1a", 0, 0, 0], ["Hf", "2g", 0, 0, 0.3368], ["Co", "1d", 0.5, 0.5, 0.5], ["Ru", "2h", 0.5, 0.5, 0.1679]], "relaxed_in": "r²SCAN", "starting_structure": "a calculated one from the Alexandria database"}, "ground_state": {"method": "r²SCAN", "program": "dft", "energy_above_hull_meV_per_atom": 17}, "notes_on_the_results": {"notes": ["By their coarse meshes of k-points, the list's energies can be several meV off.", "This is the lowest state found from nine collinear starts. The list's distances and energies, per Co, are from rougher runs with fewer k-points, on the structure relaxed from parallel spins. With the two compared states relaxed and with the full k-points, the best other state of short period (spins opposed in none of the pairs at 3.20 Å, none at 4.53 Å and all at 9.68 Å) lies 36 meV per Co higher. An order that turns over less often, as with two layers up and two down, or unevenly, as with one spin in four, lies closer to parallel spins, at +14.6 meV per Co with the full k-points, but isn't counted as the best other state. The list leaves out further states, from +62 up."]}}